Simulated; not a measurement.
{"formula": "AgCl", "space_group": "Fm-3m", "property": "the electronic and static permittivities, Born charges and optical vibrations at Γ", "method": {"name": "the dielectric response, starting from the crystal as relaxed in HSE06+D3", "program": "our DFT code", "run_in": "HSE06+D3", "as_run": ["Our DFT code calculated the response to a field and the vibrations at Γ by perturbation theory in HSE06+D3, for the relaxed crystal."], "by_quantity": ["birefringence: HSE06+D3, of the electrons alone, at long wavelengths; in size", "refractive index: HSE06+D3, of the electrons alone, at long wavelengths"], "in_general": "Perturbation theory gives the electronic permittivity and, except in most magnets, the Born charges. Where it can't take the ground state's functional, another stands in. Harmonic vibrations give the ions' part. Against measurements, r²SCAN's electronic permittivity was typically 5% off (HSE06's 2%), at worst 31% high or 66% low, and the top frequency 3%. Across 120 crystals, r²SCAN's static permittivity was typically 4% off below 20, and 21% above. Our DFT code gives the electrons' response and force constants. A repeat uses VASP. Our own scripts take slopes where runs give only forces or Berry phases, impose symmetry and sum rules, find the modes, and apply Gonze and Lee's formulas."}, "notes": ["Our DFT code calculated the response to a field and the vibrations at Γ by perturbation theory in HSE06+D3, for the relaxed crystal."], "structure": {"cell": {"a": 5.491}, "sites": [["Ag", "4a", 0, 0, 0], ["Cl", "4b", 0.5, 0.5, 0.5]], "relaxed_in": "HSE06+D3", "starting_structure": "a measured one from the Crystallography Open Database"}, "values": {"electronic_permittivity": 4.27, "static_permittivity": 10.5, "refractive_index": 2.067, "birefringence": 0, "lowest_optical_vibration_at_Γ_in_cm⁻¹": 120, "highest_vibration_at_Γ_without_the_longitudinal_shift_in_cm⁻¹": 120, "highest_vibration_at_Γ_with_the_longitudinal_shift_in_cm⁻¹": 189}, "notes_on_the_results": {"notes": ["Electronic permittivity ε∞, with the ions held: 4.27. Well below the gap and above the vibrations, the mean gives a refractive index of 2.067.", "Born charges in e, as means over directions: Ag +1.43, Cl −1.43.", "Static permittivity, with the ions free and the cell held: 10.5. The ions' part comes from the vibration at 120 cm⁻¹, whose kinetic energy is 75% Cl and 25% Ag.", "Optical vibrations at Γ, without the longitudinal shift, in cm⁻¹: 120* (×3). Those marked * are infrared-active. With the field that a long polar wave brings, the highest frequency in any direction is 189 cm⁻¹."]}, "run_times": {"this_calculation": ["Our DFT code, HSE06+D3 DFPT Γ-point phonons with their ground state (2 atoms, 6×6×6 k-mesh): 16 s on 16 vCPUs (Intel Xeon).", "Our DFT code, HSE06 single point (2 atoms, 4×4×4 k-mesh): 2 s on 16 vCPUs (Intel Xeon).", "Our DFT code, HSE06 DFPT permittivity and Born charges with their ground state (2 atoms, 4×4×4 k-mesh, 4×4×4 k-mesh for the field's response in a reduced basis, 3×3×3 k-mesh for the exact exchange in that response): 50 s on 16 vCPUs (Intel Xeon).", "Together these used 18 vCPU-minutes."]}}